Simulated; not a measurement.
{"formula": "Ba3MgRu2O9", "space_group": "P-3m1", "property": "relaxed structure and formation energy", "method": {"name": "r²SCAN", "program": "dft", "known_error": "On oxides and halides in our tests, it missed measured formation enthalpies by 0.07 eV per atom and volumes by 1% on average. Its competing phases and elements may have used any of our builds. Put on one zero, their energies agreed within 0.13 meV per atom in nine of ten, but about one magnetic run in fifty ended in another state."}, "notes": ["A learned potential took the relaxation's first steps, and DFT finished it. No distortion of lower symmetry was looked for, except any that an order of spins or orbitals brings, so the crystal may be unstable against one.", "The hull is built from a list of measured and predicted phases of these elements, in the same method. Most of those were relaxed by a learned potential and then loosely by DFT, which in a few left the potential's cell as it was.", "In our tests the cohesive energies of 22 transition metals missed by 0.4 eV per atom on average, and a compound carries its elements' errors in proportion.", "A label such as Ba1 counts that element's sites, in the structure's order.", "The formation energy is relative to bcc Ba, hcp Mg, hcp Ru and O₂ molecules.", "The calculation leaves out spin–orbit coupling, which is strong on Ru, and can change or remove the moments, and with them the order and any gap.", "r²SCAN can choose the wrong magnetic order, or give one to a crystal that really has none."], "caution": "Some of these results are doubtful; see the notes after them.", "values": {"formation_energy_eV_per_atom": -2.327, "energy_above_hull_meV_per_atom": 12, "cohesive_energy_eV_per_atom": 5.39, "band_gap_eV": 1.2, "gap_is_direct": false, "least_direct_gap_eV": 1.28, "density_g_per_cm3": 6.63, "volume_Å3_per_atom": 13.06, "magnetic_order": "antiferromagnetic", "kind_of_order_is_decided_in_this_method": true, "net_moment_μB_per_formula_unit": 0.0, "dimensions_of_bonding": 3, "is_polar": false, "nearest_neighbours_Å": {"Ru–O": 1.91, "Mg–O": 2.1, "Ba–O": 2.84}, "neighbours": {"Ba1": "12 O (6 at 2.84 and 6 at 2.85 Å) [BaO₁₂ cuboctahedron]", "Ba2": "12 O (9 at 2.85 and 3 at 2.86 Å) [BaO₁₂ cuboctahedron]", "Mg": "6 O at 2.10 Å [MgO₆ octahedron]", "Ru": "6 O (3 at 1.91 and 3 at 2.03 Å) [RuO₆ octahedron]", "O1": "2 Ru at 2.03 Å (180° apart) and 4 Ba at 2.85 Å", "O2": "1 Ru at 1.91 Å, 1 Mg at 2.10 Å and 4 Ba (1 at 2.84, 2 at 2.85 and 1 at 2.86 Å)"}, "shortest_distances_of_other_pairs_Å": {"Ba–Ru": 3.46, "Ba–Mg": 3.49}, "lowest_mixture_of_other_formulas": [{"formula": "Ba2MgRuO6", "space_group": "Fm-3m", "share_of_atoms": 0.667, "formation_energy_eV_per_atom": -2.368, "structure_is_from": "Alexandria"}, {"formula": "BaRuO3", "space_group": "P6_3/mmc", "share_of_atoms": 0.333, "formation_energy_eV_per_atom": -2.047, "structure_is_from": "the Materials Project"}], "energy_above_that_mixture_meV_per_atom": -66}, "structure": {"cell": {"a": 5.695, "c": 6.976}, "sites": [["Ba", "1a", 0, 0, 0], ["Ba", "2d", "1/3", "2/3", 0.334], ["Mg", "1b", 0, 0, 0.5], ["Ru", "2d", "1/3", "2/3", 0.8295], ["O", "3e", 0.5, 0, 0], ["O", "6i", 0.1735, 0.8265, 0.6754]], "relaxed_in": "r²SCAN", "before_relaxation": {"source": "a calculated one from the Alexandria database", "space_group": "P-3m1", "cell": {"a": 5.772, "c": 7.079}, "sites": [["Ba", "1a", 0, 0, 0], ["Ba", "2d", "1/3", "2/3", 0.3327], ["Mg", "1b", 0, 0, 0.5], ["Ru", "2d", "1/3", "2/3", 0.8276], ["O", "3e", 0.5, 0, 0], ["O", "6i", 0.1726, 0.8274, 0.6746]]}}, "notes_on_the_results": {"notes": ["Through its 12 O, Ba1 shares faces with 6 Ba, 2 Mg and 6 Ru, and corners with 12 Ba. Through its 12 O, Ba2 shares faces with 6 Ba, 3 Mg and 5 Ru, and corners with 12 Ba. Through its 6 O, Mg shares faces with 8 Ba, and corners with 6 Ru. Through its 6 O, Ru shares faces with 8 Ba, and corners with 3 Mg and 3 Ru (Ru–O–Ru 180°).", "The crystal lies 12 meV per atom above another structure of this formula, one from the Materials Project in space group P6_3/mmc. That structure has a formation energy of −2.339 eV per atom and 13.6 Å³ per atom, and is listed with 30 atoms in its primitive cell. On its own mesh of k-points, that structure's gap is 1.4 eV in r²SCAN (a full calculation may find another magnetic order, and a gap that differs by about 1 eV). The Materials Project or the COD lists a sample in that space group.", "The band gap is indirect, from L to M. The least direct gap lies at M.", "Without a U, the gap in r²SCAN of a compound with moments on an open d shell can be several times too narrow."]}, "run_times": {"relaxation_and_ground_state": ["The learned potential PET-MAD, first guess at the structure, which DFT may not use (15 atoms): 15 s on 4 vCPUs (AMD EPYC).", "r²SCAN single point, 6 runs (15 atoms): from 9 s (5×5×5 k-mesh, light settings) to 21 s (5×5×5 k-mesh, spin-polarised, light settings) on 4 vCPUs (AMD EPYC), summing to 88 s.", "r²SCAN single point, 9 runs (spin-polarised): from 9 s (30 atoms, 75 k-points, light settings) to 15 s (30 atoms, 72 k-points, light settings) on 16 vCPUs (AMD EPYC), summing to 1.8 min.", "r²SCAN relaxation, 3 runs (spin-polarised, 6 steps): from 11 s (30 atoms, 36 k-points) to 13 s (15 atoms, 4×4×4 k-mesh) on 16 vCPUs (AMD EPYC), summing to 37 s.", "r²SCAN single point with band energies, 2 runs (15 atoms, 243 k-points, spin-polarised): 16 s (bands at 13 k-points) and 20 s (bands at 40 k-points) on 16 vCPUs (AMD EPYC).", "Together these used 54 vCPU-minutes."]}}